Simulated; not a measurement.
{"subject": "Segregation of Sb to the coincidence interface of Mo(110) with Ti-terminated TiN(111)", "series": ["Guests at the coincidence interface of Mo(110) with Ti-terminated TiN(111), in which the guest changes", "Sb at the interfaces of Mo (bcc), in which the other material or the faces that meet changes"], "method": "Plane-wave PAW r²SCAN, at a cutoff of 510 eV, with no spin–orbit coupling, zero-point energy or entropy. The periodic cell has 175 sites and one guest for every 0.98 nm² of the interface, 7.7 Å from its images. Its size is fixed, and its second interface, whose atoms are held, is 13.5 Å away across the Mo. The learned potential PET-MAD proposed forms at the interface from 43 starts. r²SCAN relaxed 7 of those forms, mostly the likeliest to be lowest. The perfect crystal, in a cell of 128 sites, was searched likewise. The starts had the guest both on sites and in holes, and an atom that it replaces goes to the perfect crystal. A guest beside a vacancy wasn't tried, and a large one may lie lower there. Nor was it tried on the sites of the TiN or inside that, where it may lie lower. Relaxations ran to 0.015 eV/Å, looser than the program's default, on 4 k-points with a Gaussian smearing of 0.25 eV. Each energy is a single point on 24 k-points, at a smearing of 0.15 eV, with a search for lower electronic states, extrapolated to no smearing. In those the program solves a few k-points and interpolates to the rest, which isn't its default, and the search's trials take a coarser mesh. The other cells' meshes are about as dense. The other methods are such single points on r²SCAN's lowest structures, scaled to their own volume of Mo: PBEsol (480 eV, lengths × 0.9932) and RPBE (480 eV, lengths × 1.008). Neighbours are an element's atoms up to 1.25 times as far as its nearest. A segregation energy is a form's energy less that of the guest's lowest form in the perfect crystal, so a negative one means that the interface binds it. Whether the guest would dissolve or precipitate isn't tested.", "known_errors": "In our tests on 6 cases at interfaces, twice the area moved the lowest segregation energy by 0.04 eV on average (8% of the mean size, and at most 0.11 eV), and the change in the work of separation by 0.07 eV on average (8% of the mean size, and at most 0.18 eV). Harder searches on other potentials found a form over 0.05 eV lower, in the bulk or at the interface, in none of 20 random cases, and on the faces in 4 of 20. None of those tests had a compound wire or SiO2. ", "lab_check": "Too few measurements could be compared to pass or fail our segregation energies at interfaces. Against the only one, a loosely measured enthalpy at Al's interface with Al₂O₃, r²SCAN bound the guest too weakly, by 57% of the measured size.", "clean_interface": {"method": "r²SCAN", "surface_cells_of_wire_and_partner": [14, 13], "angle_between_their_shortest_lattice_vectors_deg": 0.8, "wire_strain_percent": 0, "partner_principal_strains_percent": [0.2, -2.7], "wire_thickness_A": 13.5, "partner_thickness_A": 9.7, "wire_atoms_in_a_full_layer": 14, "wire_atoms_added_at_the_interface": 0, "wires_outer_layers": [{"atoms": 14, "spacing_from_the_partners_first_layer_A": 2.35}], "pairs_across_the_interface": {"Mo-N": {"shortest_A": 3.59}, "Mo-Ti": {"shortest_A": 2.71, "within_3.77_A": {"pairs_per_nm2": 51.9, "mean_A": 3.07}}}, "work_of_separation_J_m2": 5.09, "work_of_parting_one_layer_within_the_wire_J_m2": 6.05, "found_by": "learned potentials' searches over translations and the number of the wire's atoms, with the lowest forms relaxed in r²SCAN. The orientation and termination were chosen, and the interface was kept sharp."}, "in_the_perfect_crystal": [{"form": "in place of Mo", "r²SCAN": {"site_without_the_guest": {"neighbours": "14 Mo at a mean 2.91 Å", "Voronoi_volume_A3": 15.6}, "guest_to_neighbours_A": {"Mo": [2.79, 2.79, 2.79, 2.79, 2.8, 2.8, 2.8, 2.8, 3.15, 3.15, 3.15, 3.15, 3.15, 3.15]}, "guest_Voronoi_volume_A3": 16.5, "largest_move_of_the_host_A": 0.07, "guest_Bader_charge_e": -0.5}}], "at_the_interface": [{"form": "in place of Mo, 1.2 Å from the plane", "such_places_per_nm2": 1.02, "r²SCAN": {"site_without_the_guest": {"neighbours": "10 Mo at a mean 2.89 Å and 3 Ti at a mean 2.92 Å", "Voronoi_volume_A3": 16.2}, "guest_to_neighbours_A": {"Ti": [2.75, 2.92, 2.97], "Mo": [2.78, 2.8, 2.82, 2.82, 2.85, 2.88, 3.08, 3.18, 3.2, 3.21], "N": [3.74, 3.84, 3.98]}, "guest_Voronoi_volume_A3": 17.1, "largest_move_of_the_host_A": 0.11, "guest_Bader_charge_e": -0.87, "segregation_energy_eV": -0.95}}, {"form": "in place of Mo, 1.2 Å from the plane", "such_places_per_nm2": 1.02, "r²SCAN": {"site_without_the_guest": {"neighbours": "10 Mo at a mean 2.90 Å and 3 Ti at a mean 2.94 Å", "Voronoi_volume_A3": 16.3}, "guest_to_neighbours_A": {"Ti": [2.76, 2.86, 3.06], "Mo": [2.79, 2.8, 2.82, 2.82, 2.85, 2.89, 3.1, 3.19, 3.2, 3.22], "N": [3.68, 3.92, 3.98]}, "guest_Voronoi_volume_A3": 17.2, "largest_move_of_the_host_A": 0.14, "guest_Bader_charge_e": -0.86, "segregation_energy_eV": -0.95}}, {"form": "in place of Mo, 1.2 Å from the plane (the roomiest site)", "such_places_per_nm2": 1.02, "r²SCAN": {"site_without_the_guest": {"neighbours": "10 Mo at a mean 2.91 Å, 3 Ti at a mean 2.97 Å and 3 N at a mean 3.97 Å", "Voronoi_volume_A3": 16.5}, "guest_to_neighbours_A": {"Ti": [2.77, 2.81, 3.18], "Mo": [2.8, 2.8, 2.82, 2.83, 2.84, 2.89, 3.13, 3.18, 3.21, 3.23], "N": [3.62, 4.01, 4.03]}, "guest_Voronoi_volume_A3": 17.3, "largest_move_of_the_host_A": 0.17, "guest_Bader_charge_e": -0.84, "segregation_energy_eV": -0.9}}, {"form": "in place of Mo, 1.2 Å from the plane", "such_places_per_nm2": 1.02, "r²SCAN": {"site_without_the_guest": {"neighbours": "10 Mo at a mean 2.89 Å, 3 Ti at a mean 2.97 Å and 3 N at a mean 4.15 Å", "Voronoi_volume_A3": 16.2}, "guest_to_neighbours_A": {"Ti": [2.73, 2.98, 3.07], "Mo": [2.77, 2.78, 2.78, 2.79, 2.85, 2.87, 3.14, 3.17, 3.18, 3.25], "N": [3.51, 4.31]}, "guest_Voronoi_volume_A3": 17.1, "largest_move_of_the_host_A": 0.12, "guest_Bader_charge_e": -0.8, "segregation_energy_eV": -0.87}}, {"form": "in place of Mo, 1.2 Å from the plane", "such_places_per_nm2": 1.02, "r²SCAN": {"site_without_the_guest": {"neighbours": "10 Mo at a mean 2.90 Å, 3 Ti at a mean 2.98 Å and 3 N at a mean 4.08 Å", "Voronoi_volume_A3": 16.4}, "guest_to_neighbours_A": {"Ti": [2.74, 2.91, 3.2], "Mo": [2.78, 2.79, 2.79, 2.81, 2.84, 2.85, 3.18, 3.18, 3.18, 3.23], "N": [3.52, 4.22, 4.4]}, "guest_Voronoi_volume_A3": 17.2, "largest_move_of_the_host_A": 0.15, "guest_Bader_charge_e": -0.8, "segregation_energy_eV": -0.85}}, {"form": "in place of Mo, 1.2 Å from the plane", "such_places_per_nm2": 1.02, "r²SCAN": {"site_without_the_guest": {"neighbours": "10 Mo at a mean 2.91 Å, 4 Ti at a mean 3.13 Å and 3 N at a mean 4.01 Å", "Voronoi_volume_A3": 16.5}, "guest_to_neighbours_A": {"Ti": [2.76, 2.82, 3.41, 3.45], "Mo": [2.81, 2.82, 2.82, 2.82, 2.82, 2.86, 3.17, 3.17, 3.22, 3.22], "N": [3.55, 4.08, 4.19]}, "guest_Voronoi_volume_A3": 17.4, "largest_move_of_the_host_A": 0.14, "guest_Bader_charge_e": -0.82, "segregation_energy_eV": -0.85}}, {"form": "in place of Mo, 3.4 Å from the plane (the tightest site)", "such_places_per_nm2": 1.02, "r²SCAN": {"site_without_the_guest": {"neighbours": "14 Mo at a mean 2.90 Å", "Voronoi_volume_A3": 15.5}, "guest_to_neighbours_A": {"Mo": [2.75, 2.79, 2.79, 2.79, 2.8, 2.8, 2.81, 2.82, 3.09, 3.12, 3.13, 3.15, 3.17, 3.17]}, "guest_Voronoi_volume_A3": 16.4, "largest_move_of_the_host_A": 0.1, "guest_Bader_charge_e": -0.5, "segregation_energy_eV": 0.04}}], "lowest_form": {"segregation_energy_eV": {"r²SCAN": -0.95, "PBEsol": -0.94, "RPBE": -0.9}, "agreement": "The methods agree on the sign. In r²SCAN, PBEsol and RPBE the interface binds the guest. They span 0.05 eV, or 5% of the largest."}, "cohesion": {"method": "The cell is parted between its two materials by 13 Å of vacuum, with a dipole correction, and relaxed. The change in the work of separation is the guest's energy on the faces less that in its lowest form at the interface (Rice and Wang's measure), so a positive one strengthens it and a negative one embrittles it. This is ideal brittle parting, with no plasticity, and it matters only as far as the guest gathers there. r²SCAN relaxed 3 of the potential's forms on the faces. The two materials stay joined at the cell's second interface.", "lab_check": "This sort missed its lab check, of the sign of a guest's effect on adhesion. With the guest in the lowest form that counted on either face, r²SCAN (in some cases r²SCAN+rVV10) had the right sign in 12 of 13 cases where it lowers a measured adhesion, and in 6 of 11 where it raises one (3 of 11 before we found values on oxides' faces unsound, and stopped counting them). With the guest kept on the wire's face those were 9 of 13 and 9 of 11. Most of the measurements are loose, and a bare face can be far more reactive than a real one.", "doubts": ["Some of these results are doubtful; see the notes after them."], "with_the_guest_on_the_face_of_the_wire": {"form": "in place of Mo, 0.5 Å beyond the outermost plane of the face of Mo", "r²SCAN": {"site_without_the_guest": {"neighbours": "10 Mo at a mean 2.87 Å"}, "guest_off_that_site_A": 0.5, "guest_to_neighbours_A": {"Mo": [2.85, 2.85, 2.86, 2.86, 3.06, 3.06, 3.16, 3.16, 3.42, 3.43]}, "largest_move_of_the_host_A": 0.1, "guest_Bader_charge_e": -0.55, "change_in_work_function_eV": -0.03, "segregation_energy_eV": -2.78}, "change_in_work_of_separation_eV_per_guest": {"r²SCAN": -1.83, "PBEsol": -1.73, "RPBE": -1.74}, "at_this_coverage": {"r²SCAN": {"J_m2": -0.3, "percent_of_the_clean_work": -5.9}}, "agreement": "The methods agree on the sign. In r²SCAN, PBEsol and RPBE it lowers the work of separation of the interface. They span 0.10 eV, or 5% of the largest."}, "with_the_guest_on_the_face_of_the_other_material": {"form": "added, 2.2 Å beyond the outermost plane of the face of TiN", "r²SCAN": {"guest_to_neighbours_A": {"Ti": [2.69, 2.69, 3.13], "N": [3.5, 3.9, 3.92]}, "largest_move_of_the_host_A": 0.06, "guest_Bader_charge_e": -1.06, "change_in_work_function_eV": 0.16, "segregation_energy_eV": -2.71}, "change_in_work_of_separation_eV_per_guest": {"r²SCAN": -1.75, "PBEsol": -1.58, "RPBE": -1.84}, "at_this_coverage": {"r²SCAN": {"J_m2": -0.29, "percent_of_the_clean_work": -5.6}}, "agreement": "The methods agree on the sign. In r²SCAN, PBEsol and RPBE it lowers the work of this parting, which isn't the easiest. They span 0.26 eV, or 14% of the largest."}, "notes_on_the_results": {"doubts": ["In r²SCAN, PBEsol and RPBE, on the faces, the cell without the guest is magnetic, and the guest can change its moments."]}}, "structure": {"about": "The lowest form at the interface, relaxed in r²SCAN, in Å, from the guest outwards. The interface is normal to z.", "cell": [[7.276, 2.573, 0.0], [-1.819, 12.863, 0.0], [1.408, 1.398, 23.122]], "atoms": "Sb 0.00 0.00 0.00; Ti -0.13 1.47 2.32; Mo 1.02 -2.59 -0.10; Mo -0.88 -1.25 -2.34; Mo 2.81 0.02 -0.11; Mo -2.82 0.04 -0.10; Mo -0.94 2.69 -0.08; Mo 0.97 1.37 -2.34; Ti 1.47 -1.14 2.25; Ti -1.50 -1.15 2.29; Mo -1.78 -2.51 -0.08; Mo 1.81 2.61 -0.08; Mo -1.76 1.35 -2.31; Mo 1.88 -1.23 -2.29; N 1.36 0.59 3.43; N -1.59 0.59 3.44; Ti 2.86 1.44 2.28; N -0.04 -1.99 3.44; Ti -3.10 1.42 2.29; Ti 0.00 -3.72 2.25; Mo -3.59 -1.22 -2.31; Mo 0.08 -3.81 -2.30; Mo -3.62 2.65 -0.10; Mo 3.75 -2.50 -0.07; Mo 0.06 0.07 -4.54; Mo 0.07 3.94 -2.35; Ti -0.11 -0.27 4.66; N -0.25 3.15 3.46; Ti 1.20 3.99 2.29; N 2.88 -2.00 3.44; Ti -1.79 3.98 2.28; N -2.97 -1.99 3.44; Mo -0.79 -5.06 -0.07; Mo -2.65 -3.81 -2.29; Ti -2.90 -3.72 2.25; Ti 2.89 -3.73 2.25; Mo 2.82 -3.80 -2.31; Mo -2.67 0.07 -4.54; Mo 0.98 -2.51 -4.53; Mo -2.66 3.94 -2.34; Mo 2.80 0.07 -4.53; Mo -0.85 2.64 -4.55; Mo 1.00 5.24 -0.12; Ti 1.27 2.29 4.67; Mo 2.78 3.93 -2.35; N 2.72 3.15 3.45; Mo 1.97 -5.06 -0.08; Ti 2.82 -0.27 4.65; Ti -1.68 2.29 4.67; Mo -1.75 -2.51 -4.53; Mo -1.68 5.26 -0.12; Mo 1.88 2.64 -4.54; Ti -3.05 -0.27 4.66; Ti 1.41 -2.86 4.65; N -3.20 3.14 3.46; Ti -1.52 -2.85 4.66; N 1.44 -4.58 3.45; N -1.48 -4.58 3.45; N -0.19 1.42 5.92; N 1.38 -1.15 5.90; N -1.56 -1.15 5.91; Mo -3.57 2.63 -4.54; Mo 3.70 -2.50 -4.51; N 2.76 1.42 5.91; Ti -0.31 4.85 4.66; N 1.13 5.70 3.46; Mo 0.99 -6.36 -2.32; N -3.14 1.42 5.92; Mo -0.84 -5.08 -4.53; Ti -1.49 -6.30 2.25; N -1.81 5.70 3.46; Mo -0.85 -1.22 -6.76; Ti -0.40 6.55 2.26; Mo 0.97 1.36 -6.77; Ti 4.33 -2.86 4.65; N -0.02 -3.72 5.91; Mo -1.74 -6.36 -2.30; Mo 0.97 5.21 -4.55; Mo 1.89 -5.08 -4.54; Mo 1.88 -1.22 -6.75; Mo -1.76 1.36 -6.77; Mo -1.76 5.21 -4.54; Ti -0.02 -5.44 4.65; Mo 1.90 6.51 -2.32; N 4.36 -4.59 3.45; Ti 2.64 4.85 4.66; N 1.19 3.99 5.92; Ti 1.30 0.55 7.17; N -1.75 3.99 5.92; Ti -1.65 0.55 7.17; Ti 2.54 6.55 2.27; N 4.32 -1.15 5.90; Ti -0.07 -2.01 7.17; Ti -3.25 4.85 4.65; N 2.90 -3.72 5.91; Ti 2.91 -5.44 4.65; Mo -3.58 -1.22 -6.75; Mo 0.06 -3.79 -6.75; Ti -0.25 3.12 7.17; Mo 0.07 3.93 -6.78; Ti 2.88 -2.01 7.17; Ti -3.02 -2.01 7.17; Mo -2.57 -7.61 -0.10; Mo -2.67 -3.80 -6.76; Mo -4.48 1.36 -6.78; Mo 2.79 -3.80 -6.77; Ti 2.68 3.12 7.17; Mo -2.66 3.93 -6.78; N -0.14 -0.30 8.38; Ti -3.19 3.12 7.18; Ti -1.46 -4.58 7.18; Ti 1.47 -4.58 7.18; N -1.45 -6.30 5.92; N 1.21 2.26 8.39; N 2.83 -0.30 8.37; N -0.34 6.57 5.92; N -1.74 2.25 8.39; N -3.10 -0.31 8.38; N 1.44 -2.86 8.37; Mo 0.08 0.07 -8.97; N -1.50 -2.86 8.37; N 2.59 6.56 5.92; Ti 1.16 5.70 7.18; Mo -2.66 -7.65 -4.54; Ti -1.77 5.70 7.18; Mo 0.97 -6.36 -6.78; Mo 0.96 -2.50 -8.96; Mo -2.65 0.07 -8.99; Mo 2.80 0.07 -8.96; Mo -0.84 2.65 -9.01; Mo -1.76 -6.36 -6.77; Mo -1.76 -2.50 -8.95; Mo 1.90 2.65 -9.00; Mo 1.88 6.50 -6.78; Ti 4.40 -4.58 7.18; Ti -0.27 1.42 9.55; N -0.32 4.83 8.38; Ti 1.39 -1.13 9.55; Ti -1.59 -1.14 9.54; N 4.37 -2.86 8.37; N 0.02 -5.44 8.37; N 2.60 4.83 8.39; Ti 2.70 1.42 9.55; Mo -3.57 2.65 -9.01; Ti -3.23 1.41 9.56; N -3.24 4.84 8.38; Ti 0.03 -3.71 9.56; Mo -0.86 -5.08 -8.99; Ti 1.10 3.98 9.57; Mo 0.97 5.22 -9.02; Mo 1.87 -5.08 -8.99; Ti -1.82 3.98 9.58; Mo -1.76 5.22 -9.01; Ti 4.36 -1.13 9.55; Ti 2.95 -3.72 9.57; Mo -3.59 -5.08 -8.97; N 1.12 7.42 8.37; Mo -0.80 -1.20 -11.21; Mo 1.03 1.40 -11.20; Mo -1.69 1.40 -11.20; Mo 1.91 -1.22 -11.20; Ti -1.42 -6.29 9.57; Ti -0.35 6.56 9.58; Mo -3.52 -1.19 -11.21; Mo 0.00 -3.82 -11.17; Ti 2.55 6.56 9.58; Mo 0.10 3.96 -11.22; Mo -2.68 -3.81 -11.18; Mo -2.68 -7.65 -9.01; Mo 2.71 -3.82 -11.19; Mo -4.43 1.40 -11.21; Mo -2.66 3.94 -11.23; Mo 0.90 -6.38 -11.22; Mo -1.84 -6.39 -11.21; Mo 1.85 6.50 -11.23"}, "run_times": ["relaxations with the learned potential PET-MAD, which propose the guest's sites, 3 runs (128 to 175 atoms): 89 to 248 s each on 16 vCPUs (AMD EPYC, Intel Xeon).", "r²SCAN relaxation, 13 runs (128 to 175 atoms): 151 to 866 s each on 8 vCPUs (AMD EPYC, AMD EPYC 9755, Intel Xeon).", "r²SCAN single point, with a search for lower electronic states, in the DFT code, 3 runs (128 to 175 atoms): 35 to 68 s each on one H200.", "r²SCAN single point, with a search for lower electronic states, in the DFT code, 10 runs (128 to 176 atoms): 35 to 99 s each on one H100.", "PBEsol stresses of the perfect crystal, for its lattice, in the DFT code (1 atoms): 5 s on 16 vCPUs (AMD EPYC).", "PBEsol single point, with a search for lower electronic states, in the DFT code, 2 runs (128 atoms): 269 to 432 s each on 16 vCPUs (AMD EPYC).", "RPBE stresses of the perfect crystal, for its lattice, in the DFT code (1 atoms): 4 s on 16 vCPUs (AMD EPYC).", "RPBE single point, with a search for lower electronic states, in the DFT code, 2 runs (128 atoms): 164 to 274 s each on 16 vCPUs (AMD EPYC, Intel Xeon).", "PBEsol single point, with a search for lower electronic states, in the DFT code, 5 runs (175 to 176 atoms): 31 to 40 s each on one H100.", "RPBE single point, with a search for lower electronic states, in the DFT code, 4 runs (175 to 176 atoms): 28 to 52 s each on one H100.", "r²SCAN relaxation (175 atoms): 43 s on one H200.", "r²SCAN relaxation, in which at least one calculation stopped for want of memory, 3 runs: 680 to 832 s each on 16 vCPUs (AMD EPYC, AMD EPYC 9755, Intel Xeon 6975P-C).", "r²SCAN relaxation, 4 runs (175 to 176 atoms): 38 to 58 s each on one H100.", "RPBE single point, with a search for lower electronic states, in the DFT code (175 atoms): 37 s on one H200."]}